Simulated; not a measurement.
{"formula": "SrIrF5", "space_group": "C2/c", "property": "electric field gradients and quadrupole couplings", "method": {"name": "r²SCAN", "program": "dft", "known_error": "These runs use's own PAW data, which differ from the ground state's."}, "notes": ["The gradients are for atoms at rest. Vzz is the tensor's principal value of largest size. A coupling is the size of eQVzz/h, for the isotope's tabulated quadrupole moment Q (Stone, IAEA, INDC(NDS)-0833, 2021). A site's number counts its element's sites in the structure's order.", "Spin–orbit coupling is left out, which can move the gradients at and beside Ir. In our tests it moved some heavy elements' by next to nothing, and Bi's in Bi₂Se₃ by over half.", "The remaining notes are on the crystal's structure and ground state.", "In our tests on compounds of Rh, Ir, Pd, Pt or Au with oxygen or a halogen, the gap in r²SCAN was typically 30 to 50% narrower than HSE06's, which may itself be too wide.", "With spin–orbit coupling a gap in r²SCAN is usually too narrow, so it needn't be nearer the real one than the gap without."], "caution": "Some of these results are doubtful; see the notes after them.", "structure": {"cell": {"a": 9.494, "b": 6.921, "c": 7.804, "beta": 114.22}, "sites": [["Sr", "4e", 0, 0.4585, 0.25], ["Ir", "4a", 0, 0, 0], ["F", "4e", 0, 0.0863, 0.25], ["F", "8f", 0.0105, 0.2886, 0.9721], ["F", "8f", 0.229, 0.0237, 0.6176]], "relaxed_in": "r²SCAN", "starting_structure": "a calculated one from the Alexandria database"}, "values": {"sites": {"Sr": {"Vzz_1e21_V_per_m2": -3.37, "asymmetry": 0.29, "isotope": "87Sr", "quadrupole_coupling_size_MHz": 24.8, "highest_NQR_line_MHz": 4.11}, "Ir": {"Vzz_1e21_V_per_m2": -24.5, "asymmetry": 0.92, "Vzz_axis": "towards a neighbouring F", "isotope": "191Ir", "quadrupole_coupling_size_MHz": 484, "highest_NQR_line_MHz": 274}, "F1": {"Vzz_1e21_V_per_m2": 18.9, "asymmetry": 0.52}, "F2": {"Vzz_1e21_V_per_m2": 14.7, "asymmetry": 0.2}, "F3": {"Vzz_1e21_V_per_m2": 16.3, "asymmetry": 0.02}}}, "ground_state": {"method": "r²SCAN", "program": "dft", "energy_above_hull_meV_per_atom": 94, "magnetic_order": "none"}, "notes_on_the_results": {"notes": ["By Löwdin's projections in the DFT code, Ir's d orbitals hold 7.11 electrons, and dxy + dx²−y² − (dxz + dyz)/2 − dz² is −0.09, with z along the axis of Vzz. These counts move charge from anions to cations, so they compare only between sites with like neighbours, and to about 0.03 electron. A positive imbalance makes Vzz more positive, but uneven p orbitals, which aren't counted, often outweigh it.", "The gradient at Ir is less sure than the known error says.", "Where the asymmetry is near 1, Vzz's sign and axis say little."]}, "run_times": {"this_property": ["r²SCAN single point with electric field gradients (14 atoms, 192 k-points): 20 s on 4 vCPUs (Intel Xeon).", "r²SCAN single point (14 atoms, 192 k-points): 9 s on 16 vCPUs (AMD EPYC).", "Together these used 3.7 vCPU-minutes."]}}